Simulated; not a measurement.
{"formula": "Sr2Ag2F7", "space_group": "C2/m", "property": "band gap and magnetic moments under pressure", "method": {"name": "r²SCAN, from cells of slightly less and more volume with the shape and atoms relaxed, at 0 K", "program": "dft", "known_error": "In our tests of r²SCAN on nine mostly stiff crystals without moments, the gap's dE/d ln V was on average 1.0 eV from the measured one and its dE/dP 7 meV per GPa, though a soft crystal's error per GPa can be many times that, and those tests say nothing of a magnet's slopes."}, "notes": ["The remaining notes are on the crystal's structure and ground state.", "r²SCAN can choose the wrong magnetic order, or give one to a crystal that really has none."], "caution": "Some of these results are doubtful; see the notes after them.", "values": {"gap_slope_with_pressure_meV_per_GPa": -6.4, "gap_slope_with_log_volume_eV": 0.15, "least_direct_gap_slope_with_log_volume_eV": 0.23, "log_moment_slope_with_log_volume": -0.17, "hydrostatic_bulk_modulus_GPa": 23.3}, "structure": {"cell": {"a": 7.189, "b": 11.133, "c": 5.803, "beta": 101.85}, "sites": [["Ag", "4i", 0.2517, 0, 0.372], ["Sr", "4g", 0, 0.3177, 0], ["F", "2c", 0, 0, 0.5], ["F", "4i", 0.4647, 0, 0.7518], ["F", "8j", 0.2343, 0.1836, 0.2026]], "relaxed_in": "r²SCAN", "starting_structure": "a calculated one from the Alexandria database"}, "ground_state": {"method": "r²SCAN", "program": "dft", "energy_above_hull_meV_per_atom": 161, "band_gap_eV": 0.74, "magnetic_order": "antiferromagnetic"}, "notes_on_the_results": {"notes": ["With 2% less and more volume (steps of 0.02 in ln V), and the shape and atoms relaxed, in the same magnetic order, the pressure changes by +0.42 and −0.51 GPa, which is a bulk modulus of 23.3 GPa. Each 1% of volume changes a by 0.18%, b by −0.23% and c by 0.84%, and the angles too.", "The r²SCAN gap changes by −4 meV when squeezed and by +2 meV when stretched, so dE/d ln V is 0.15 eV and dE/dP is −6.4 meV per GPa.", "The least direct gap changes by −6 meV when squeezed and by +3 meV when stretched, so its dE/d ln V is 0.23 eV and its dE/dP is −10.1 meV per GPa. The two sides differ, so that slope is rough.", "The integral of the spin density's size, which is 0.09 μB per atom, changes by +0.37% when squeezed and by −0.30% when stretched, so d ln m/d ln V is −0.17.", "Its elastic constants didn't settle whether the structure is mechanically stable, and these results are for it with its symmetry kept.", "A slope of under 1 eV in the volume is within the method's error, so even its sign is unsure.", "The remaining notes are on the crystal's structure and ground state.", "Where a spin is spread over several atoms, as here, the gap in r²SCAN was typically about half of HSE06's in our tests."]}, "run_times": {"this_property": ["r²SCAN relaxation in a fixed cell, 11 runs (22 atoms, 90 k-points, spin-polarised): from 30 s (2 steps) to 83 s (5 steps) on 16 vCPUs, summing to 9.9 min.", "r²SCAN single point with band energies, 3 runs (22 atoms, 90 k-points, bands at 50 k-points, spin-polarised): 31 to 42 s each on 16 vCPUs (AMD EPYC), summing to 1.8 min.", "Together these used 3.1 vCPU-hours."]}}